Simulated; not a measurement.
{"property": "binding energies and charge levels of a defect pair", "host": "zinc-blende AlAs", "formula": "AlAs", "space_group": "F-43m", "defect": "C on a site of As next to Si on a site of Al", "symbol": "C_As–Si_Al", "method": "The defects' values and the gaps are calculated by DFT, and not measured. The main ones are the hybrid HSE06's, with r²SCAN's beside them where those were obtained. The program is the DFT code (and for some runs version 0.2.0), a plane-wave PAW code, at 420 eV, with one mean-value k-point in each supercell. In every functional the cell is held at r²SCAN's lattice, and the host's sites and the distances between them are r²SCAN's. At each charge r²SCAN relaxed many starts in the small cell (sites, bonds made or broken, spins and random moves), and the best of those in the main cell. HSE06 then relaxed the best few at the charges that might be stable, with further starts where a carrier might settle on one atom. In the main cell the lowest states' energies add r²SCAN's change from that k-point to a 2×2×2 mesh. Charged cells have Kumagai and Oba's correction (Phys. Rev. B 89, 195205), by our own code, with the static permittivity. Band edges are the perfect crystal's in the same functional, a hybrid's from a coarse mesh plus r²SCAN's change to a fine one, and they aren't shifted to the measured gap. As a check of the size, r²SCAN's lowest structures were relaxed again in the large cell. There is no spin–orbit coupling, dispersion term or vibrational energy. Each run's spin is collinear and fixed. Open shells with no net spin were tried only on dangling bonds in a covalent crystal, or where some moments had turned over by themselves. Holes on separate anions were mostly tried only with parallel spins, so their net spin is undecided.", "known_error": "Against 60 measured levels of pairs, most of them in Si and none a deep one in an oxide, this method's HSE06 missed by 0.09 eV on average and by at most 0.42, so close levels or spins may be in the wrong order, and 14 of the 60 came out metastable or at or beyond a band's edge. Against 18 measured binding energies HSE06 missed by 0.21 eV on average and by at most 0.74, nearly always binding too strongly. Other functionals' values weren't checked against measurements. Levels in wide-gap oxides and nitrides are probably less sure, since they move with the share of exact exchange. The large cell moved about 95% of r²SCAN's levels and bindings by 0.09 eV or less, though it tends to move a layered host's further. Searching 61 defects again, with three times the random moves, found a lower state in HSE06 for 5 of them, by 0.2 to 0.5 eV, and at 7 of 183 stable charges.", "definitions": "The two parts are nearest neighbours of their kinds of site, and an interstitial lies beside its partner or on an atom beside it. A binding energy is the separate parts' energy less the pair's, so it's positive where they attract. At a fixed charge the parts share it in the cheapest way that their counted states allow, which may leave a hole (h⁺) or an electron (e⁻) to the crystal. At a given Fermi level each has its own stable charge, and electrons come and go at that level. A neutral defect is the lowest of its neutral state and its charged ones with their carriers given to the crystal, at the band's edge or self-trapped. Each charge has the lowest sites, shape and spin that were found for it, so a level may join states on unlike sites. Levels are thermodynamic. Stable charges, structures and unlabelled values are HSE06's. A level at or just beyond an edge is of a localised state, and may lie inside the real gap, above all where HSE06's is too narrow. Another functional's values are for the same charges, from its own valence band, and may lie outside its own gap. They're left out where no such state was obtained in it, or its lowest isn't counted. A state isn't counted if a carrier has over 30% of its weight spread on the far half of the atoms, so shallow, hydrogen-like levels are missing, and such a donor or acceptor shows as charged across the gap. Nor is one in which the host breaks down at an extreme charge, by joining its anions with more holes than the parts bring or by further atoms leaving their sites, though most that have a milder charge's shape do count, as do most pairs with v_O at +2. Such states weren't searched in full. A state's energy is its cell's less the perfect cell's, with its electrons exchanged at the valence band's top and no reservoir for its atoms. Its nearest atoms are in Å from its middle. An atom's moment is the spin in its share of the cell, which can be a neighbour's dangling bond's. A small v is a vacancy.", "notes_with_values_in_HSE06_unless_they_name_another_method": [], "band_gap_eV": {"HSE06": 2.09, "r2SCAN": 1.82}, "binding_energies": {"at_fixed_charge": [{"reaction": "C_As(-1) + Si_Al(+1) → C_As–Si_Al(0)", "binding_eV": {"HSE06": 0.34, "r2SCAN": 0.34, "r2SCAN_in_the_large_cell": 0.34}}], "by_fermi_level_in_HSE06": [{"fermi_level": "the valence band's top", "reaction": "C_As(-1) + Si_Al(+1) → C_As–Si_Al(0)", "binding_eV": {"HSE06": 0.34}}, {"fermi_level": "mid-gap", "reaction": "C_As(-1) + Si_Al(+1) → C_As–Si_Al(0)", "binding_eV": {"HSE06": 0.34}}, {"fermi_level": "the conduction band's bottom", "reaction": "C_As(-1) + Si_Al(+1) → C_As–Si_Al(0)", "binding_eV": {"HSE06": 0.34}}], "between_neutral_defects_in_HSE06": {"binding_eV": {"HSE06": 2.44}, "with_their_carriers_in_the_crystal": ["C_As(-1)", "Si_Al(+1)"]}, "further_apart_in_r2SCAN": {"charge": 0, "about": "Some pairings beyond nearest neighbours, on the nearest pair's kinds of site, each relaxed once at its spin, with no search. A negative energy means that it's bound more strongly.", "pairings": [{"sites_apart_Å": 4.71, "energy_above_the_nearest_pair_eV": {"r2SCAN": -0.02}}]}}, "stable_charges_in_HSE06": [0], "charge_transition_levels": [], "parts_alone": {"C_As": {"stable_charges_in_HSE06": [-1], "charge_transition_levels": []}, "Si_Al": {"stable_charges_in_HSE06": [1], "charge_transition_levels": [], "levels_at_or_just_beyond_an_edge_in_HSE06": [{"transition": "(+1/-1)", "above_valence_band_eV": {"HSE06": 2.14, "r2SCAN": 1.92, "r2SCAN_in_the_large_cell": 1.92}, "below_conduction_band_in_HSE06_eV": -0.05}]}}, "states": [{"method": "HSE06, with r²SCAN's change to the finer mesh in its energy", "charge": 0, "stable_for_fermi_levels_eV": [0.0, 2.09], "net_spin_μB": 0, "structure": "One C lies on a 4-fold site of As, with 1 Si at 1.90 Å and 3 Al at 2.07 Å. One Si lies 0.41 Å from a 4-fold site of Al, with 1 C at 1.90 Å and 3 As at 2.45 Å. Those two atoms are 1.90 Å apart.", "energy_eV": {"HSE06": 4510.835}, "of_which_Kumagai_Oba_correction_eV": 0, "nearest_atoms": ["C -0.55 0.55 -0.55", "Si 0.55 -0.55 0.55", "Al -1.78 1.78 0.58", "Al -1.78 -0.58 -1.78", "Al 0.58 1.78 -1.78", "As 2.08 -2.08 -0.60", "As 2.08 0.60 2.08", "As -0.60 -2.08 2.08"]}, {"method": "HSE06, with r²SCAN's change to the finer mesh in its energy", "charge": -2, "stable_for_fermi_levels_eV": null, "net_spin_μB": 0, "structure": "One C lies on a 4-fold site of As, with 1 Si at 1.91 Å and 3 Al at 2.01 to 2.08 Å. One Si lies between the sites, with 1 C at 1.91 Å, 2 As at 2.46 Å and 1 Al at 2.53 Å. A 4-fold site of Al is empty, 2.47 Å from the C and 1.24 Å from the Si. Those two atoms are 1.90 Å apart.", "energy_eV": {"HSE06": 4515.651}, "of_which_Kumagai_Oba_correction_eV": 0.522}], "search": {"charges_tried": [-2, -1, 0, 1, 2], "r2SCAN_relaxations_in_the_small_cell": 246, "r2SCAN_relaxations_in_the_main_cell": 8, "HSE06_relaxations": 3}, "host_crystal": {"lattice": "relaxed in r²SCAN", "primitive_cell_Å": ["2.8390 -2.8390 0.0000", "-2.8390 0.0000 -2.8389", "2.8390 2.8390 0.0000"], "atoms_Å": ["Al 0.0000 0.0000 0.0000", "As 1.4195 -1.4195 -1.4195"], "static_permittivity_in_r2SCAN_xx_yy_zz": [10.2, 10.2, 10.2], "supercells": {"small": {"atoms": 64, "nearest_image_Å": 11.4}, "main": {"atoms": 216, "nearest_image_Å": 17.0, "matrix": [[-3, -6, -3], [-3, 0, 3], [-3, 0, -3]], "k_point": [0.23, -0.23, -0.25]}, "large": {"atoms": 512, "nearest_image_Å": 22.7}}}, "run_times": ["search of many r²SCAN relaxations, four at a time, in the small cell, 9 runs (64 atoms): 780 to 1,585 s each on 16 vCPUs (AMD EPYC).", "r²SCAN relaxation, in the main cell, 10 runs: 5 to 13 s each on one H100.", "HSE06 band edges, in the primitive cell (2 atoms): 7 s on 32 vCPUs (AMD EPYC).", "r²SCAN band edges, in the primitive cell, 2 runs (2 atoms): 5 to 24 s each on 32 vCPUs (AMD EPYC).", "HSE06 relaxation, in the main cell, 4 runs: 11 to 39 s each on one H100.", "r²SCAN single point, in the main cell on 2×2×2 k-points, 6 runs: 8 to 9 s each on one H100.", "r²SCAN single point, in the main cell, 2 runs: 4 s each on one H100.", "r²SCAN relaxation, in the large cell, 2 runs: 11 to 16 s each on one H100."]}